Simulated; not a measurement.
{"formula": "Sr3Sn2O7", "space_group": "Cmcm", "property": "relaxed structure and formation energy", "method": {"name": "r²SCAN", "program": "dft", "known_error": "On oxides and halides in our tests, it missed measured formation enthalpies by 0.07 eV per atom and volumes by 1% on average. Its competing phases and elements may have used one too. Put on one zero, their energies agreed within 0.13 meV per atom in nine of ten, but about one magnetic run in fifty ended in another state."}, "notes": ["A learned potential took the relaxation's first steps, and DFT finished it. No distortion of lower symmetry was looked for, except any that an order of spins or orbitals brings, so the crystal may be unstable against one.", "The values with spin–orbit coupling rest on a further run, with no atom moved. All the others leave it out.", "The hull is built from a list of measured and predicted phases of these elements, in the same method. Most of those were relaxed by a learned potential and then loosely by DFT, which in a few left the potential's cell as it was.", "A label such as Sr1 counts that element's sites, in the structure's order.", "The formation energy is relative to fcc Sr (ferromagnetic in r²SCAN, unlike the real metal; the moments lower that metal by about 8 meV per Sr atom), grey Sn and O₂ molecules.", "Our list of phases has no other structure of this formula, so none was compared.", "The gap in r²SCAN is typically 20 to 30% too narrow, by our tests."], "values": {"formation_energy_eV_per_atom": -2.574, "energy_above_hull_meV_per_atom": 1, "cohesive_energy_eV_per_atom": 5.22, "band_gap_eV": 3.14, "gap_is_direct": false, "least_direct_gap_eV": 3.26, "density_g_per_cm3": 5.97, "volume_Å3_per_atom": 14.2, "magnetic_order": "none", "formation_energy_with_spin_orbit_eV_per_atom": -2.57, "band_gap_with_spin_orbit_eV": 3.15, "least_direct_gap_with_spin_orbit_eV": 3.26, "dimensions_of_bonding": 3, "is_polar": false, "nearest_neighbours_Å": {"Sn–O": 2.05, "Sr–O": 2.42}, "neighbours": {"Sr1": "11 O at 2.53 to 3.05 Å [1 more O at 3.26 Å]", "Sr2": "8 O at 2.42 to 2.90 Å [1 more O at 3.28 Å]", "Sn": "6 O (3 at 2.05 and 3 at 2.06 Å) [SnO₆ octahedron]", "O1": "2 Sn at 2.06 Å (159° apart) and 3 Sr (1 at 2.53 and 2 at 2.89 Å)", "O2": "2 Sn at 2.06 Å (164° apart) and 4 Sr (2 at 2.66 and 2 at 2.90 Å)", "O3": "2 Sn at 2.05 Å (166° apart) and 4 Sr (2 at 2.61 and 2 at 3.05 Å)", "O4": "1 Sn at 2.05 Å and 4 Sr (1 at 2.42, 1 at 2.53 and 2 at 2.88 Å)"}, "shortest_distances_of_other_pairs_Å": {"Sr–Sn": 3.37, "Sr–Sr": 3.84}, "lowest_mixture_of_other_formulas": [{"formula": "Sr2SnO4", "space_group": "P4_2/ncm", "share_of_atoms": 0.583, "formation_energy_eV_per_atom": -2.642, "structure_is_from": "the Materials Project"}, {"formula": "SrSnO3", "space_group": "Pnma", "share_of_atoms": 0.417, "formation_energy_eV_per_atom": -2.482, "structure_is_from": "the Materials Project"}], "energy_above_that_mixture_meV_per_atom": 1}, "measured": ["Measured: volume 14.12 Å³/atom (diffraction)."], "structure": {"cell": {"a": 20.539, "b": 5.798, "c": 5.722}, "sites": [["Sr", "4c", 0, 0.2468, 0.25], ["Sr", "8g", 0.1868, 0.2387, 0.25], ["Sn", "8g", 0.0985, 0.7489, 0.25], ["O", "4c", 0, 0.6836, 0.25], ["O", "8e", 0.0843, 0, 0], ["O", "8e", 0.3898, 0, 0], ["O", "8g", 0.197, 0.8036, 0.25]], "relaxed_in": "r²SCAN", "before_relaxation": {"source": "a calculated one from the Materials Project", "space_group": "Cmcm", "cell": {"a": 20.579, "b": 5.805, "c": 5.729}, "sites": [["Sr", "4c", 0, 0.2467, 0.25], ["Sr", "8g", 0.1868, 0.2393, 0.25], ["Sn", "8g", 0.0984, 0.749, 0.25], ["O", "4c", 0, 0.6833, 0.25], ["O", "8e", 0.084, 0, 0], ["O", "8e", 0.3897, 0, 0], ["O", "8g", 0.1969, 0.8038, 0.25]]}}, "notes_on_the_results": {"notes": ["Through its 11 O, Sr1 shares faces with 4 Sr and 6 Sn, edges with 2 Sr and 2 Sn, and corners with 10 Sr. Through its 8 O, Sr2 shares faces with 3 Sr and 3 Sn, edges with 2 Sr and 1 Sn, and corners with 10 Sr and 1 Sn. Through its 6 O, Sn shares faces with 6 Sr, edges with 2 Sr, and corners with 1 Sr and 5 Sn (Sn–O–Sn 159 to 166°).", "The relaxed crystal is itself among the listed phases, one from the Materials Project, and the Materials Project or the COD lists a sample in its space group.", "No moments survive from a start with parallel spins.", "The band gap is indirect, from the zone-boundary point k = (0.5, 0.5, 0.5) to Γ. The least direct gap lies at Γ. Here k is in the reciprocal axes of the conventional cell."]}, "run_times": {"relaxation_and_ground_state": ["r²SCAN single point, 3 runs (24 atoms): from 14 s (24 k-points) to 35 s (32 k-points, spin-polarised) on 4 vCPUs, summing to 70 s.", "r²SCAN relaxation (24 atoms, 32 k-points, 5 steps): 34 s on 4 vCPUs (Intel Xeon Platinum 8375C).", "r²SCAN single point with band energies, 2 runs (24 atoms, 32 k-points): 20 s (bands at 49 k-points) and 22 s (bands at 23 k-points) on 4 vCPUs (Intel Xeon 6975P-C).", "r²SCAN+SOC single point with band energies (24 atoms, 24 k-points, bands at 13 k-points): 4 s on one H100 GPU.", "Together these used 9.7 vCPU-minutes and 4 s of an H100."]}}